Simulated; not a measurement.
{"formula": "CuVS2", "space_group": "P6_3/mmc", "property": "relaxed structure and formation energy", "method": {"name": "r²SCAN", "program": "dft", "known_error": "On compounds other than oxides and halides in our tests, it missed measured formation enthalpies by 0.06 eV per atom and volumes by 1.6% on average. Its competing phases and elements may have used any of our builds. Put on one zero, their energies agreed within 0.13 meV per atom in nine of ten, but about one magnetic run in fifty ended in another state."}, "notes": ["A learned potential took the relaxation's first steps, and DFT finished it. No distortion of lower symmetry was looked for, except any that an order of spins or orbitals brings, so the crystal may be unstable against one.", "The hull is built from a list of measured and predicted phases of these elements, in the same method. Most of those were relaxed by a learned potential and then loosely by DFT, which in a few left the potential's cell as it was.", "In our tests the cohesive energies of 22 transition metals missed by 0.4 eV per atom on average, and a compound carries its elements' errors in proportion.", "The formation energy is relative to fcc Cu, bcc V and orthorhombic S₈.", "Our list of phases has no other structure of this formula, so none was compared.", "Its gap is called direct or indirect in the zone of the magnetic cell, which is twice as large as the crystal's primitive cell and folds its bands.", "r²SCAN can choose the wrong magnetic order, or give one to a crystal that really has none."], "caution": "Some of these results are doubtful; see the notes after them.", "values": {"formation_energy_eV_per_atom": -0.795, "energy_above_hull_meV_per_atom": 134, "cohesive_energy_eV_per_atom": 4.41, "band_gap_eV": 0.25, "gap_is_direct": false, "least_direct_gap_eV": 0.37, "density_g_per_cm3": 4.52, "volume_Å3_per_atom": 16.42, "magnetic_order": "antiferromagnetic", "kind_of_order_is_decided_in_this_method": true, "net_moment_μB_per_formula_unit": 0.0, "dimensions_of_bonding": 3, "is_polar": false, "nearest_neighbours_Å": {"Cu–S": 2.14, "V–S": 2.37}, "neighbours": {"Cu": "2 S at 2.14 Å (180° apart)", "V": "6 S at 2.37 Å and 6 V at 3.26 Å [VS₆ trigonal prism]", "S": "1 Cu at 2.14 Å and 3 V at 2.37 Å"}, "shortest_distances_of_other_pairs_Å": {"Cu–Cu": 3.26}, "lowest_mixture_of_other_formulas": [{"formula": "Cu3VS4", "space_group": "P-43m", "share_of_atoms": 0.5, "formation_energy_eV_per_atom": -0.718, "structure_is_from": "the Materials Project"}, {"formula": "V3S4", "space_group": "C2/m", "share_of_atoms": 0.438, "formation_energy_eV_per_atom": -1.304, "structure_is_from": "the Materials Project"}, {"formula": "Cu", "share_of_atoms": 0.062}], "energy_above_that_mixture_meV_per_atom": 134}, "structure": {"cell": {"a": 3.255, "c": 14.317}, "sites": [["Cu", "2a", 0, 0, 0], ["V", "2c", "1/3", "2/3", 0.25], ["S", "4e", 0, 0, 0.1497]], "relaxed_in": "r²SCAN", "before_relaxation": {"source": "a calculated one from the Alexandria database", "space_group": "P6_3/mmc", "cell": {"a": 3.208, "c": 14.46}, "sites": [["Cu", "2a", 0, 0, 0], ["V", "2c", "1/3", "2/3", 0.25], ["S", "4e", 0, 0, 0.15]]}}, "notes_on_the_results": {"notes": ["Through its 6 S, V shares edges with 6 V. That count leaves out Cu.", "The relaxed crystal is itself among the listed phases, one built by analogy.", "In its magnetic order, a distortion strains the crystal by up to 0.5% and shifts atoms by up to 0.06 Å, which is averaged out in the structure that is given.", "Calculated moments can open a gap as narrow as this crystal's in one that is really a metal, as r²SCAN's do in TaSe₂, though a real gap may also be wider."]}, "run_times": {"relaxation_and_ground_state": ["The learned potential PET-OMat, first guess at the structure, which DFT may not use (8 atoms): 8 s on 4 vCPUs (AMD EPYC).", "r²SCAN single point, 14 runs: from 6 s (8 atoms, 128 k-points, light settings) to 23 s (16 atoms, 64 k-points, spin-polarised, light settings) on 4 vCPUs (AMD EPYC), summing to 2.8 min.", "r²SCAN single point, 3 runs (spin-polarised): from 11 s (16 atoms, 140 k-points) to 22 s (32 atoms, 32 k-points, light settings) on 16 vCPUs (AMD EPYC), summing to 49 s.", "r²SCAN relaxation, 2 runs (8 atoms, 162 k-points, 6 steps): 8 to 10 s each on 4 vCPUs (AMD EPYC).", "r²SCAN relaxation, 2 runs (spin-polarised): 10 s (8 atoms, 432 k-points, 6 steps) and 17 s (16 atoms, 80 k-points, 7 steps) on 16 vCPUs (AMD EPYC).", "r²SCAN single point with band energies, 2 runs (16 atoms, 140 k-points, spin-polarised): 12 s (bands at 25 k-points) and 25 s (bands at 128 k-points) on 16 vCPUs (AMD EPYC).", "Together these used 43 vCPU-minutes."]}}